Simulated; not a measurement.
{"formula": "Cu2Au2Se7", "space_group": "P-1", "property": "spin–orbit splittings at the band edges", "method": {"name": "r²SCAN with spin–orbit coupling", "program": "dft", "known_error": "In our tests on 11 semiconductors with no atom heavier than tellurium, r²SCAN's split-off energies were typically 5% under the measured ones (in Carrier and Wei, arXiv:cond-mat/0403409), while its gaps are usually too narrow, and its spin splittings have had only one test against measurement (Sakano et al., arXiv:1205.3005)."}, "notes": ["The bands, and so the gap, were made self-consistent with spin–orbit coupling, with no atom moved.", "The crystal has an inversion, which with time reversal keeps every level twofold, so no band's spins are split.", "Coordinates of k are in the reciprocal axes of the conventional cell.", "The remaining notes are on the crystal's structure and ground state.", "r²SCAN+rVV10 puts Cu's and Ag's filled d levels too high, so such a compound's gap is typically 0.6 to 1.1 eV too narrow, and can close."], "structure": {"cell": {"a": 5.551, "b": 7.295, "c": 7.815, "alpha": 112.77, "beta": 98.75, "gamma": 100.02}, "sites": [["Cu", "2i", 0.325, 0.3072, 0.1067], ["Au", "2i", 0.1361, 0.2778, 0.6357], ["Se", "1a", 0, 0, 0], ["Se", "2i", 0.1625, -0.0016, 0.3367], ["Se", "2i", 0.2173, 0.5306, 0.9759], ["Se", "2i", 0.3756, 0.5803, 0.6047]], "relaxed_in": "r²SCAN+rVV10", "starting_structure": "a calculated one from the Alexandria database"}, "values": {"r²SCAN_gap_without_the_coupling_eV": 0.34, "r²SCAN_gap_with_the_coupling_eV": 0.36, "valence_top_at": "near k = (−0.48, 0.08, 0.5)", "conduction_bottom_at": "near k = (0.27, −0.15, 0.12)", "valence_spin_splitting_meV": 0, "valence_spin_splitting_coefficient_α_eV_Å": 0, "conduction_spin_splitting_meV": 0, "conduction_spin_splitting_coefficient_α_eV_Å": 0}, "ground_state": {"method": "r²SCAN+rVV10", "program": "dft", "energy_above_hull_meV_per_atom": 143, "magnetic_order": "none"}, "notes_on_the_results": {"notes": ["Without the coupling, neither edge is a threefold level that lies clear of the other bands, so no split-off energy is given."]}, "run_times": {"this_property": ["r²SCAN single point (11 atoms, 36 k-points): 12 s on 4 vCPUs (AMD EPYC).", "r²SCAN single point (11 atoms, 175 k-points): 17 s on 16 vCPUs (AMD EPYC).", "r²SCAN single point with band energies, 3 runs (11 atoms, 96 k-points): from 11 s (bands at 15 k-points) to 20 s (bands at 246 k-points) on 16 vCPUs (AMD EPYC), summing to 46 s.", "r²SCAN+SOC single point with band energies (11 atoms, 60 k-points, with a search for the band edges over many further k-points): 22 s on 16 vCPUs (AMD EPYC).", "Together these used 23 vCPU-minutes."]}}